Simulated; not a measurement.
{"formula": "Ag2In2GeSe6", "space_group": "Cc", "property": "relaxed structure and ground state", "method": {"name": "LAK", "program": "VASP 6.6.1", "in_general": "The crystal is relaxed with density functional theory in VASP, a plane-wave PAW code, using LAK, a meta-GGA functional, with spin. DFT starts from a learned potential's guess (PET-MAD or PET-OMat) where that lies near the starting structure, and from the starting structure too where the guess goes far. A few collinear magnetic orders are tried wherever a moment survives, and the relaxation keeps the starting symmetry unless such an order lowers it. All this is at 0 K, for perfectly ordered crystals, without zero-point energy, spin–orbit coupling, a Hubbard U or long-range dispersion forces. VASP gives the energies, forces and stresses, and our own optimiser moves the atoms and the cell, with the stress corrected for the finite cutoff."}, "values": {"volume_Å3_per_atom": 28.72, "density_g_per_cm3": 5.21, "formation_energy_eV_per_atom": -0.526, "band_gap_eV": 1.18, "least_direct_gap_eV": 1.18, "magnetic_order": "none"}, "structure": {"cell": {"a": 13.151, "b": 7.766, "c": 13.106, "beta": 109.24}, "sites": [["Ag", "4a", 0, 0.0917, 0], ["Ag", "4a", 0.199, 0.2941, 0.6508], ["In", "4a", 0.0172, 0.4099, 0.3024], ["In", "4a", 0.3393, 0.0653, -0.0005], ["Ge", "4a", 0.2732, 0.2334, 0.2458], ["Se", "4a", 0.0075, 0.2619, 0.4816], ["Se", "4a", 0.199, 0.0099, 0.8029], ["Se", "4a", 0.2016, 0.2593, 0.0557], ["Se", "4a", 0.2199, 0.4822, 0.3213], ["Se", "4a", 0.3925, 0.222, 0.6157], ["Se", "4a", 0.4628, 0.2435, 0.2966]], "relaxed_in": "LAK", "starting_structure": "a measured one from the Crystallography Open Database", "before_relaxation": {"space_group": "Cc", "cell": {"a": 12.692, "b": 7.492, "c": 12.644, "beta": 109.5}, "sites": [["Ag", "4a", 0, 0.089, 0], ["Ag", "4a", 0.2027, 0.2947, 0.6597], ["In", "4a", 0.0205, 0.408, 0.3071], ["In", "4a", 0.3399, 0.0632, 0.0055], ["Ge", "4a", 0.2725, 0.2355, 0.2483], ["Se", "4a", 0.0091, 0.2639, 0.4894], ["Se", "4a", 0.1941, 0.0089, 0.8058], ["Se", "4a", 0.1966, 0.2661, 0.0553], ["Se", "4a", 0.2254, 0.4864, 0.3328], ["Se", "4a", 0.3925, 0.23, 0.62], ["Se", "4a", 0.4647, 0.2465, 0.294]]}}, "measured": ["Measured at an unlisted temperature: a = 12.692 Å, b = 7.492 Å, c = 12.644 Å and β = 109.50° (Krykhovets et al., Journal of Alloys and Compounds, 1999; COD 1509808). The relaxed volume is 11.5% larger. In the measured cell, the relaxed fractional coordinates put every atom within 0.10 Å of its measured place."], "notes_on_the_results": {"notes": ["Relaxed Ag₂In₂GeSe₆: space group Cc, 22 atoms in the primitive cell, 28.72 Å³ per atom, 5.21 g/cm³", "Neighbours: Ag1 and Ag2 have 4 Se at 2.76 to 2.97 Å [AgSe₄, with angles of 84 to 127°]. In1 and In2 have 4 Se at 2.64 to 2.68 Å [InSe₄, with angles of 92 to 118°]. Ge has 4 Se (3 at 2.36 and 1 at 2.38 Å) [GeSe₄ tetrahedron, angles 107 to 116°]. Se1 and Se5 have 2 In at 2.66 Å and 2 Ag at 2.76 to 2.79 Å. Se2, Se3, Se4 and Se6 have 1 Ge at 2.36 to 2.38 Å, 1 In at 2.64 to 2.68 Å and 1 Ag at 2.77 to 2.97 Å. The shortest In–Ge distance is 3.84 Å and Ag–Ge 3.89 Å.", "Formation energy: −0.526 eV per atom, from fcc Ag (space group Fm-3m), tetragonal In (space group I4/mmm), Ge (space group Fd-3m) and trigonal Se (space group P3_121).", "Magnetism: no moments survive from a start with parallel spins.", "Band gap (LAK): 1.18 eV, direct, at Γ."]}, "run_times": {"this_calculation": ["The learned potential PET-MAD, first guess at the structure, which DFT may not use (22 atoms): 12 s on 4 vCPUs (Intel Xeon).", "VASP, LAK single point, 2 runs (22 atoms): 9.6 min (32 k-points) and 9.7 min (15 k-points, spin-polarised, light settings) on 16 vCPUs.", "The learned potential PET-OMat, finite-difference Hessian to precondition DFT's relaxation (22 atoms): 11 s on 4 vCPUs (AMD EPYC).", "VASP, LAK relaxation (22 atoms, 15 k-points, 15 steps): 85 min on 16 vCPUs (Intel Xeon).", "VASP, LAK single point with band energies (22 atoms, 18 k-points, bands at 55 k-points): 26 min on 16 vCPUs (AMD EPYC).", "Together these used 35 vCPU-hours."]}}